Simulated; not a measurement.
{"formula": "Ba2Ta15O32", "space_group": "R-3", "property": "pair of antisites", "of": {"defect": "Ba and Ta on each other's sites", "ends_as": "another defect, in which an exchanged atom lies far from the site that it was given", "charge": 0}, "method": {"name": "r²SCAN supercell, relaxed in a fixed cell", "program": "dft", "known_error": "It wasn't checked against measurement; in our tests larger cells changed it by up to 0.52 eV, and may change it by more where the two atoms aren't neighbours or leave their sites."}, "notes": ["Two nearby atoms of unlike elements, from among Ba and Ta, were exchanged in a supercell of 147 atoms that repeats every 12.7 Å, and all atoms were relaxed in the fixed cell.", "An element's sites are numbered in the order in which the structure lists them.", "The values leave out spin–orbit coupling."], "values": {"energy_to_exchange_two_nearby_atoms_eV": 6.8}, "structure": {"cell": {"a": 7.8, "c": 35.605}, "sites": [["Ba", "6c", 0, 0, 0.3603], ["Ta", "3a", 0, 0, 0], ["Ta", "6c", 0, 0, 0.1389], ["Ta", "18f", 0.0233, 0.2147, 0.5324], ["Ta", "18f", 0.0696, 0.4741, 0.401], ["O", "6c", 0, 0, 0.2377], ["O", "18f", 0.0104, 0.2146, 0.0317], ["O", "18f", 0.0297, 0.2352, 0.4314], ["O", "18f", 0.0589, 0.2337, 0.293], ["O", "18f", 0.06, 0.2364, 0.8958], ["O", "18f", 0.0724, 0.2381, 0.1668]], "relaxed_in": "r²SCAN", "starting_structure": "a measured one from the Crystallography Open Database"}, "ground_state": {"method": "r²SCAN", "program": "dft", "energy_above_hull_meV_per_atom": 0, "magnetic_order": "none"}, "notes_on_the_results": {"notes": ["The cheapest pair is Ba–Ta4 (3.84 Å), whose exchange takes 6.80 eV.", "The exchanged Ta ends 1.6 Å from the site that it was given, so the energy is that of what the swap turns into, and not of a plain pair of antisites. The distances that shorten by 0.4 Å or more, to under 3.6 Å, are 2 O–Ta from 2.91 to 1.86 Å, 1 O–Ta from 2.91 to 1.93 Å, 1 O–Ta from 3.00 to 2.04 Å, 1 O–Ta from 3.15 to 2.13 Å, 2 Ta–Ta from 3.84 to 3.13 Å, 1 Ba–O from 3.15 to 2.64 Å and 16 more, which may include new bonds. In all, 1 Ta and 4 O move by 0.7 to 1.6 Å.", "A learned potential (PET-OMat) gave DFT its first guess, and found no other low minimum by pushing the atoms around this pair, leaving aside any in which it goes back. Further pairs were relaxed only with that potential, which puts Ba–Ta1 (4.60 Å), Ba–Ta4 (3.75 Å), Ba–Ta3 (4.14 Å) and Ba–Ta2 (6.01 Å) higher, though it can misrank them.", "The remaining notes are on the crystal's structure and ground state.", "The ground state's Fermi level lies less than 0.1 eV above a gap of about 1.4 eV, with 1 electron between them for every 49 atoms."]}, "run_times": {"this_property": ["Choice of a supercell: 2 s on 16 vCPUs (AMD EPYC).", "The learned potential PET-OMat, relaxations of a supercell with an antisite pair (147 atoms, 5 defect positions): 4.5 min on 16 vCPUs (AMD EPYC).", "r²SCAN relaxation in a fixed cell, 2 runs (147 atoms, 8 k-points): 2.9 min (8 steps) and 3.5 min (6 steps) on 16 vCPUs (AMD EPYC).", "r²SCAN single point, 4 runs: from 19 s (49 atoms, 24 k-points) to 3.2 min (147 atoms, 8 k-points, spin-polarised) on 16 vCPUs (AMD EPYC), summing to 8.2 min.", "r²SCAN single point (147 atoms, 100 k-points): 12 min on 32 vCPUs (AMD EPYC).", "Together these used 12 vCPU-hours.", "Its runs, timed or not, include those on the perfect crystal."]}}